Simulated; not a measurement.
{"fragment": "WOBr3", "formula": "WOBr3", "face": "W(110)", "about": "Part of a network of reactions for the thermal atomic layer deposition of W on itself. The slab was cut from the crystal at rev-vdW-DF2's lattice (a = 3.172 Å), and is 6.7 Å thick, with its lowest 50% of atoms held. In rev-vdW-DF2's tests of this slab with Cl, CO and an adatom, a finer k-mesh than the energies' moved an energy of adsorption by up to 0.04 eV (2.1%), a wider cell (where the site was the same) by 0.010 eV (0.5%), and more held layers by 0.02 eV (0.8%), where the percentages are of those energies' mean size.", "method": "Plane-wave PAW DFT. rev-vdW-DF2 made the structures and vibrations, from starts that learned potentials proposed, and r²SCAN+rVV10, optB88-vdW and RPBE are single points on those structures. optB88-vdW is close kin to rev-vdW-DF2, so their agreement shows little, and RPBE has no dispersion, so it binds large fragments too weakly. A star marks what is adsorbed. Each fragment is alone in its cell on a clean face, where a film that grows is crowded and rough. Energies are electronic, with no zero-point energy unless they say so. The slab is W64, with its lowest 32 atoms held, in a cell of 1.14 nm² by 22.5 Å, with a dipole correction. Its k-mesh is 3×3 for structures and 3×3 for energies, which are extrapolated from a Gaussian smearing of 0.2 eV. Each energy had a search for lower electronic states. rev-vdW-DF2's also tested for a magnet, and the other methods have spin only where it found one. Free molecules and solids were relaxed in rev-vdW-DF2 too, in cells and meshes of their own, and each method has one cutoff for them and the slab. Atoms count as bonded within 1.22 times the sum of their covalent radii plus 0.1 Å, and hollows of different stacking aren't told apart. Wavenumbers are with the slab held still, so by the reduced mass the stretch of a bond to one of its atoms is too low, by up to about half where that atom is much the lighter.", "search": "The learned potential PET-MAD relaxed 112 starts, which were made by docking it at random sites. It then tried 96 changes to the lowest. Another learned potential relaxed 144 more starts. DFT relaxed 6 of the proposed structures.", "known_errors": ["Against 9 binding energies of H, O and small molecules on Ru, Rh and Ir, derived from measurements, the mean absolute error was 0.33 eV (29% of the mean size) in rev-vdW-DF2, 0.49 (43%) in r²SCAN+rVV10, 0.33 (29%) in optB88-vdW and 0.29 (25%) in RPBE. In rev-vdW-DF2, all of them were too strong. RPBE's error is mostly that of NH₃ and two alkanes, which it binds too weakly or not at all. In rev-vdW-DF2, 7 differences between them of over 0.2 eV (0.61 on average) were 25% off, and 100% had the right sign. So rev-vdW-DF2 missed our pass mark (0.2 eV and 25%, with differences under 50% off and 85% right in sign). Trends between faces are barely tested. No measured case had a halogen, a precursor or a large ligand, or was on Mo or a compound.", "In all 26 whole reactions that were checked against tabulated enthalpies (of metal halides, carbonyls and RuO₄), all four methods put the way from the gaseous precursor to the film too far uphill, by a mean 1.6 to 1.9 eV a molecule (47% to 57% of the mean size). Their spread doesn't show this error, and how it's shared among the steps is unknown.", "A random 75 early fragments were searched again, about three times as hard and from another seed. In rev-vdW-DF2 that found a state over 0.1 eV lower (3% of a mean formation energy) in 6 of them, by at most 0.8 eV. The larger ones among them had had about 50 to 65 starts on PET-MAD, where later ones have 112."], "first_starts_that_became_something_else_on_PET-MAD": {"WOBr2* + Br*": 29, "WOBr* + 2 Br*": 24, "WBr* + 2 Br* + O*": 2}, "adsorption_energy_eV": {"reaction": "WOBr3(g) → WOBr3*", "unpaired_electrons_in_the_gas": 1, "rev-vdW-DF2": -5.34, "r²SCAN+rVV10": -5.78, "optB88-vdW": -5.2, "RPBE": -3.4, "range": "2.38 eV, 48% of their mean size (0.58 eV without RPBE)", "signs": "agree"}, "formation_energy_eV": {"reaction": "W(solid) + 3 HBr(g) + H2O(g) → WOBr3* + 2.5 H2(g)", "rev-vdW-DF2": -5.77, "r²SCAN+rVV10": -6.19, "optB88-vdW": -5.99, "RPBE": -4.03, "range": "2.16 eV, 39% of their mean size (0.42 eV without RPBE)", "signs": "agree"}, "desorption": {"about": "Whole, by detailed balance with an ideal gas, assuming that every collision sticks with no barrier, on 15 sites a nm². It may react sooner. The adsorbate's atoms vibrate harmonically on a rigid slab, with imaginary modes and those under 50 cm⁻¹ raised to that, which understates the entropy of what is loosely bound.", "°C": [200, 300, 400], "rev-vdW-DF2_zero_point_change_on_adsorbing_eV": 0.02, "free_energy_of_adsorption_at_10_Pa_eV": {"rev-vdW-DF2": [-3.79, -3.48, -3.17], "r²SCAN+rVV10": [-4.23, -3.92, -3.61], "optB88-vdW": [-3.65, -3.34, -3.03], "RPBE": [-1.85, -1.54, -1.23]}, "log10_rate_constant_per_s": {"rev-vdW-DF2": [-36.8, -27.1, -20.2], "r²SCAN+rVV10": [-41.4, -30.9, -23.5], "optB88-vdW": [-35.3, -25.8, -19.2], "RPBE": [-16.1, -10.0, -5.7], "range": [25.3, 20.9, 17.8], "range_without_RPBE": [6.1, 5.1, 4.3]}}, "in_rev-vdW-DF2": {"bonded": "W to 4 W; Br to 3 W; Br to 1 W (×2); O to 1 W", "bonds_to_the_slab_Å": {"W1–W(s)": [2.65, 2.66, 3.06, 3.09], "Br2–W(s)": [2.68, 2.75, 2.83], "Br3–W(s)": [2.73], "Br4–W(s)": [2.77], "O5–W(s)": [2.01]}, "own_bonds_Å": {"W1–Br3": 2.5, "W1–Br4": 2.5, "W1–O5": 1.84}, "bader_charge_e": -1.34, "bader_charges_e": {"W1": 1.04, "Br2": -0.5, "Br3": -0.46, "Br4": -0.47, "O5": -0.95}, "work_function_eV": {"clean": 5.02, "with_it": 4.59}, "d_band_centre_of_the_bonded_atoms_when_clean_eV": 0.0, "largest_move_of_a_slab_atom_Å": 0.17, "wavenumbers_cm-1": "44 55 63 76 81 94 100 106 140 146 195 205 226 429 690", "poses_and_their_eV_above_it_on_the_structures_mesh": [["W to 4 W; Br to 3 W; Br to 1 W (×2); O to 1 W", 0.0], ["W to 3 W; Br to 3 W; Br to 2 W; Br to 1 W; O to 1 W", 0.09], ["W to 3 W; Br to 1 W; Br to 3 W; Br to 2 W; O to 1 W", 0.12]], "structure_Å": "W1 0.00 0.00 2.17; Br2 2.41 2.21 2.18; Br3 2.05 -1.30 2.78; Br4 -1.77 1.63 2.83; O5 -1.12 -1.47 2.16; W(s) -1.03 -1.38 0.15; W(s) -1.88 1.30 0.08; W(s) 1.78 -1.32 0.07; W(s) 0.86 1.29 0.00; W(s) 2.67 3.88 0.01; W(s) 3.66 1.25 0.01"}, "doubts": ["Some of these results are doubtful; see the notes after them."], "notes_on_the_results": {"doubts": ["It is 0.12 eV higher in rev-vdW-DF2 in the lowest pose found with no bond past the usual limit.", "In DFT 3 of its 6 starts didn't stay whole, and the lowest of those became WOBr* + 2 Br*, so this minimum may be a high and short-lived one, whose energy is no guide to how strongly the face binds it."]}, "run_times": ["a search for a fragment's poses with the learned potential PET-MAD (69 atoms): 465 s on 16 vCPUs (Intel Xeon).", "relaxations with a learned potential, and not DFT (69 atoms): 19 s on one shared H100.", "rev-vdW-DF2 relaxation of a slab, 7 runs (64 to 69 atoms): 78 to 847 s each on 16 vCPUs (AMD EPYC, Intel Xeon).", "rev-vdW-DF2 single point on a slab, with a search for lower electronic states, 4 runs (64 to 69 atoms): 35 to 434 s each on 16 vCPUs (AMD EPYC, Intel Xeon).", "r²SCAN+rVV10 single point on a slab, with a search for lower electronic states, 2 runs (64 to 69 atoms): 196 to 274 s each on 16 vCPUs (Intel Xeon).", "optB88-vdW single point on a slab, with a search for lower electronic states, 2 runs (64 to 69 atoms): 75 to 176 s each on 16 vCPUs (AMD EPYC, Intel Xeon).", "RPBE single point on a slab, with a search for lower electronic states, 2 runs (64 to 69 atoms): 36 to 158 s each on 16 vCPUs (AMD EPYC).", "rev-vdW-DF2 force constants of an adsorbate by finite differences in the DFT code (69 atoms): 754 s on 16 vCPUs (AMD EPYC)."]}